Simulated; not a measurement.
{"series": "one dangling bond's passivants (at H110, a dangling bond on Si, backed by two Si and one Ge) in a stack of SiO₂ on strained Si₀.₅Ge₀.₅(001), by the passivant", "what_changes": "the passivant", "about": "These values are gathered from the members' own records, and the series may have further members that aren't given here. A pair of members is compared in the methods that have both. The methods disagree on it if two put it in opposite orders, each by more than any stated margin, and it's otherwise too close to tell if one is within that margin. Signs are counted likewise. A percentage is null where the mean size is within the margin. Agreement between methods doesn't show that they're right.", "quantities": [{"quantity": "the energy that passivation takes up, in eV, with atoms exchanged with their elements and the Fermi level at mid-gap in Si₀.₅Ge₀.₅", "methods_and_checks": ["Plane-wave PAW DFT, with waves that fade out about a cutoff of 510 eV and end at 561, the one k-point (¼, ¼, ¼) and 0.01 eV of Gaussian smearing. The meta-GGA r²SCAN and the screened hybrid HSE06 each relaxed all the atoms, at a fixed lattice. The learned potential PET-MAD proposed the forms. Each defect is in its lowest held charge, and a group such as OH is whole unless a note says otherwise. A layer's band edges are calculated apart, in the same functional on a k-mesh, and lined up by the potential at its inner atoms. They are the bulk material's, and lack a thin layer's confinement, though a monolayer's are those of the lone sheet. A crystal's have r²SCAN's shift from spin–orbit coupling, which nothing else has, and a glass's lie in the tails of its bands. Against 10 measured activation energies of H₂'s reaction with dangling bonds and of the H's loss, with zero-point terms, HSE06 was 0.35 eV off on average (16% of their size). That missed our marks, but beat predicting no change between like cases. The others' mean misses were: HISS 0.36 eV (17%), r²SCAN 0.39 eV (18%). At the Si and Ge of a channel, its barriers counted from H₂ in the gas were on average 0.33 eV too low (21%), and its energies to free an H atom 0.48 eV too high (18%). Some of the measured barriers count from H₂ dissolved in the oxide, which could move that first error by 0.1 eV (6%) either way. Those are all in Si, SiGe, SiC or SiO₂, and no other material's, passivant's or step's energy was checked. r²SCAN's anharmonic X–H stretches were on average 2.6% from 12 measured ones, some of them on free surfaces. That failed our check, as it did no better between like cases than predicting no change. Against 10 measured levels of dangling bonds at Si and SiC under SiO₂, HSE06 was 0.58 eV off on average (28% of the gap). That failed our check, as it did no better between like cases than predicting no change. On Si its +1/0 levels were on average 0.31 eV too low (28%), and its 0/−1 levels 0.13 eV too high (12%). On SiC those of a C adatom over a second-layer C, which may not be the measured centre, were 2.01 eV too high (62%). Against 46 measured levels of main-group defects in bulk crystals, placed in the middle of such stacks' channels, HSE06 gave a value for 43, and was 0.13 eV off on average (7% of the gap). That missed our marks, but beat predicting no change between like cases. Against 24 measured levels of transition metals placed likewise, HSE06 was 0.18 eV off on average (13% of the gap). That passed our check. Against 9 measured levels in insulators, which are less surely assigned, HSE06 gave a value for 7, and was 0.54 eV off on average (8% of the insulator's calculated gap), mostly too low. That missed our marks, but beat predicting no change between like cases. Against 36 measured valence offsets at insulators, HSE06 was 0.73 eV off on average (36% of their size), mostly too low. That missed our marks, but beat predicting no change between like cases. HSE06's isotropic hyperfine couplings were a median of 22% from 9 measured ones. That missed our marks, but beat predicting no change between like cases. For SiO₂ on strained Si₀.₅Ge₀.₅(001), the HSE06 barrier for electrons from Si₀.₅Ge₀.₅ into amorphous SiO₂, as a mean over its interfaces, is 0.70 eV (23%) under one laboratory's measurement. On SiO₂ on strained Si₀.₅Ge₀.₅(001): The disorder of so small a cell leaves a built-in field of about 0.5 V/nm in the film, in HSE06, which shifts its levels with depth."], "members": [{"member": "As in place of the Si", "HSE06": -1.38, "HISS": -1.43, "r²SCAN": -1.34}, {"member": "B in place of the Si", "HSE06": 0.74, "HISS": 0.86, "r²SCAN": 0.66}, {"member": "Br", "note": "The stack was built round an H atom at this site, so a larger passivant may have less room than one that was there as the insulator grew.", "HSE06": -1.24, "HISS": -1.41, "r²SCAN": -1.42}, {"member": "Cl", "note": "The stack was built round an H atom at this site, so a larger passivant may have less room than one that was there as the insulator grew.", "HSE06": -1.98, "HISS": -2.15, "r²SCAN": -2.15}, {"member": "F", "note": "The stack was built round an H atom at this site, so a larger passivant may have less room than one that was there as the insulator grew.", "HSE06": -4.73, "HISS": -4.99, "r²SCAN": -4.81}, {"member": "H", "HSE06": -1.11, "HISS": -1.18, "r²SCAN": -1.05}, {"member": "N in place of the Si", "note": "With the passivant: In HSE06's charge −1 the unpaired carrier is diffuse, with 60% of its spin near the defect and at most 14% on any atom, and the level 0/−1 lies near or past a band edge. So that may be a shallow state which this small cell confines, and whose depth it can't give.", "HSE06": -0.14, "HISS": 0.07, "r²SCAN": -0.26}, {"member": "NH₂", "note": "The stack was built round an H atom at this site, so a larger passivant may have less room than one that was there as the insulator grew.", "HSE06": -1.95, "HISS": -2.17, "r²SCAN": -2.0}, {"member": "O", "note": "At mid-gap HSE06 has the charge 0 when bare, and −1 with the passivant. The stack was built round an H atom at this site, so a larger passivant may have less room than one that was there as the insulator grew. In HSE06 the passivant isn't only a cap, as it also bonds to other atoms: in charge −1, Si128. Such a charge's energies aren't those of one bond.", "HSE06": -3.3, "HISS": -3.41, "r²SCAN": -3.53}, {"member": "OH", "note": "The stack was built round an H atom at this site, so a larger passivant may have less room than one that was there as the insulator grew.", "HSE06": -4.05, "HISS": -4.3, "r²SCAN": -4.1}, {"member": "P in place of the Si", "HSE06": -1.3, "HISS": -1.28, "r²SCAN": -1.25}, {"member": "S", "note": "At mid-gap HSE06 has the charge 0 when bare, and +1 with the passivant. The stack was built round an H atom at this site, so a larger passivant may have less room than one that was there as the insulator grew. In HSE06 the passivant isn't only a cap, as it also bonds to other atoms: in charge +1, Si8; in charge −1, Si128. Such a charge's energies aren't those of one bond. With the passivant: In HSE06's charge +1 every held start rebonded, so that the defect left the site at which it was made, or spread into the glass. A level to a charge that stayed includes that rearrangement, which needn't be undone when the carrier returns. With the passivant: In r²SCAN charge 0 lies 0.84 eV lower, by its relaxation alone, once the defect has moved to a site nearby, which isn't counted here.", "HSE06": -0.56, "HISS": -0.79, "r²SCAN": -0.53}, {"member": "SH", "note": "The stack was built round an H atom at this site, so a larger passivant may have less room than one that was there as the insulator grew.", "HSE06": -0.99, "HISS": -1.18, "r²SCAN": -1.03}, {"member": "Sb in place of the Si", "HSE06": -1.06, "HISS": -1.15, "r²SCAN": -1.03}], "agreement": {"margin": 0.05, "all methods": {"on_each_member's_sign": {"agree": 13, "disagree": 1}, "on_each_pair's_order": {"agree": 85, "disagree": 2, "too_close_to_tell": 4}}, "HISS against HSE06": {"on_each_member's_sign": {"agree": 13, "disagree": 1}, "on_each_pair's_order": {"agree": 85, "disagree": 1, "too_close_to_tell": 5}, "mean_difference": -0.104, "mean_absolute_difference_as_percent_of_the_mean_size": 8.8, "mean_absolute_difference_in_changes_between_members_as_percent_of_their_mean_size": 9.6}, "r²SCAN against HSE06": {"on_each_member's_sign": {"agree": 14, "disagree": 0}, "on_each_pair's_order": {"agree": 85, "disagree": 2, "too_close_to_tell": 4}, "mean_difference": -0.0564, "mean_absolute_difference_as_percent_of_the_mean_size": 4.9, "mean_absolute_difference_in_changes_between_members_as_percent_of_their_mean_size": 6.6}}}, {"quantity": "the level 0/−1 with the passivant, in eV over the valence edge of Si₀.₅Ge₀.₅", "methods_and_checks": ["Plane-wave PAW DFT, with waves that fade out about a cutoff of 510 eV and end at 561, the one k-point (¼, ¼, ¼) and 0.01 eV of Gaussian smearing. The meta-GGA r²SCAN and the screened hybrid HSE06 each relaxed all the atoms, at a fixed lattice. The learned potential PET-MAD proposed the forms. Each defect is in its lowest held charge, and a group such as OH is whole unless a note says otherwise. A layer's band edges are calculated apart, in the same functional on a k-mesh, and lined up by the potential at its inner atoms. They are the bulk material's, and lack a thin layer's confinement, though a monolayer's are those of the lone sheet. A crystal's have r²SCAN's shift from spin–orbit coupling, which nothing else has, and a glass's lie in the tails of its bands. Against 10 measured activation energies of H₂'s reaction with dangling bonds and of the H's loss, with zero-point terms, HSE06 was 0.35 eV off on average (16% of their size). That missed our marks, but beat predicting no change between like cases. The others' mean misses were: HISS 0.36 eV (17%), r²SCAN 0.39 eV (18%). At the Si and Ge of a channel, its barriers counted from H₂ in the gas were on average 0.33 eV too low (21%), and its energies to free an H atom 0.48 eV too high (18%). Some of the measured barriers count from H₂ dissolved in the oxide, which could move that first error by 0.1 eV (6%) either way. Those are all in Si, SiGe, SiC or SiO₂, and no other material's, passivant's or step's energy was checked. r²SCAN's anharmonic X–H stretches were on average 2.6% from 12 measured ones, some of them on free surfaces. That failed our check, as it did no better between like cases than predicting no change. Against 10 measured levels of dangling bonds at Si and SiC under SiO₂, HSE06 was 0.58 eV off on average (28% of the gap). That failed our check, as it did no better between like cases than predicting no change. On Si its +1/0 levels were on average 0.31 eV too low (28%), and its 0/−1 levels 0.13 eV too high (12%). On SiC those of a C adatom over a second-layer C, which may not be the measured centre, were 2.01 eV too high (62%). Against 46 measured levels of main-group defects in bulk crystals, placed in the middle of such stacks' channels, HSE06 gave a value for 43, and was 0.13 eV off on average (7% of the gap). That missed our marks, but beat predicting no change between like cases. Against 24 measured levels of transition metals placed likewise, HSE06 was 0.18 eV off on average (13% of the gap). That passed our check. Against 9 measured levels in insulators, which are less surely assigned, HSE06 gave a value for 7, and was 0.54 eV off on average (8% of the insulator's calculated gap), mostly too low. That missed our marks, but beat predicting no change between like cases. Against 36 measured valence offsets at insulators, HSE06 was 0.73 eV off on average (36% of their size), mostly too low. That missed our marks, but beat predicting no change between like cases. HSE06's isotropic hyperfine couplings were a median of 22% from 9 measured ones. That missed our marks, but beat predicting no change between like cases. For SiO₂ on strained Si₀.₅Ge₀.₅(001), the HSE06 barrier for electrons from Si₀.₅Ge₀.₅ into amorphous SiO₂, as a mean over its interfaces, is 0.70 eV (23%) under one laboratory's measurement. On SiO₂ on strained Si₀.₅Ge₀.₅(001): The disorder of so small a cell leaves a built-in field of about 0.5 V/nm in the film, in HSE06, which shifts its levels with depth."], "members": [{"member": "B in place of the Si", "HSE06": 0.42, "HISS": 0.65, "TASK": 0.29, "r²SCAN": 0.14}, {"member": "N in place of the Si", "note": "With the passivant: In HSE06's charge −1 the unpaired carrier is diffuse, with 60% of its spin near the defect and at most 14% on any atom, and the level 0/−1 lies near or past a band edge. So that may be a shallow state which this small cell confines, and whose depth it can't give.", "HSE06": 0.87, "HISS": 1.2, "TASK": 0.82, "r²SCAN": 0.57}, {"member": "S", "note": "In HSE06 these two charges are never the lowest together. The stack was built round an H atom at this site, so a larger passivant may have less room than one that was there as the insulator grew. In HSE06 the passivant isn't only a cap, as it also bonds to other atoms: in charge +1, Si8; in charge −1, Si128. Such a charge's energies aren't those of one bond. With the passivant: In HSE06's charge +1 every held start rebonded, so that the defect left the site at which it was made, or spread into the glass. A level to a charge that stayed includes that rearrangement, which needn't be undone when the carrier returns. With the passivant: In r²SCAN charge 0 lies 0.84 eV lower, by its relaxation alone, once the defect has moved to a site nearby, which isn't counted here.", "HSE06": -0.14, "HISS": 0.01, "TASK": -0.19, "r²SCAN": -0.16}], "agreement": {"margin": 0.05, "HISS against HSE06": {"on_each_member's_sign": {"agree": 2, "disagree": 0, "too_close_to_tell": 1}, "on_each_pair's_order": {"agree": 3, "disagree": 0}, "mean_difference": 0.237, "mean_absolute_difference_as_percent_of_the_mean_size": 49.7, "mean_absolute_difference_in_changes_between_members_as_percent_of_their_mean_size": 17.8}, "TASK against HSE06": {"on_each_member's_sign": {"agree": 3, "disagree": 0}, "on_each_pair's_order": {"agree": 3, "disagree": 0}, "mean_difference": -0.0767, "mean_absolute_difference_as_percent_of_the_mean_size": 16.1, "mean_absolute_difference_in_changes_between_members_as_percent_of_their_mean_size": 7.9}, "r²SCAN against HSE06": {"on_each_member's_sign": {"agree": 3, "disagree": 0}, "on_each_pair's_order": {"agree": 3, "disagree": 0}, "mean_difference": -0.2, "mean_absolute_difference_as_percent_of_the_mean_size": 42.0, "mean_absolute_difference_in_changes_between_members_as_percent_of_their_mean_size": 27.7}}}, {"quantity": "the binding energy against the free atoms or radicals, in eV, with the Fermi level at mid-gap in Si₀.₅Ge₀.₅", "methods_and_checks": ["Plane-wave PAW DFT, with waves that fade out about a cutoff of 510 eV and end at 561, the one k-point (¼, ¼, ¼) and 0.01 eV of Gaussian smearing. The meta-GGA r²SCAN and the screened hybrid HSE06 each relaxed all the atoms, at a fixed lattice. The learned potential PET-MAD proposed the forms. Each defect is in its lowest held charge, and a group such as OH is whole unless a note says otherwise. A layer's band edges are calculated apart, in the same functional on a k-mesh, and lined up by the potential at its inner atoms. They are the bulk material's, and lack a thin layer's confinement, though a monolayer's are those of the lone sheet. A crystal's have r²SCAN's shift from spin–orbit coupling, which nothing else has, and a glass's lie in the tails of its bands. Against 10 measured activation energies of H₂'s reaction with dangling bonds and of the H's loss, with zero-point terms, HSE06 was 0.35 eV off on average (16% of their size). That missed our marks, but beat predicting no change between like cases. The others' mean misses were: HISS 0.36 eV (17%), r²SCAN 0.39 eV (18%). At the Si and Ge of a channel, its barriers counted from H₂ in the gas were on average 0.33 eV too low (21%), and its energies to free an H atom 0.48 eV too high (18%). Some of the measured barriers count from H₂ dissolved in the oxide, which could move that first error by 0.1 eV (6%) either way. Those are all in Si, SiGe, SiC or SiO₂, and no other material's, passivant's or step's energy was checked. r²SCAN's anharmonic X–H stretches were on average 2.6% from 12 measured ones, some of them on free surfaces. That failed our check, as it did no better between like cases than predicting no change. Against 10 measured levels of dangling bonds at Si and SiC under SiO₂, HSE06 was 0.58 eV off on average (28% of the gap). That failed our check, as it did no better between like cases than predicting no change. On Si its +1/0 levels were on average 0.31 eV too low (28%), and its 0/−1 levels 0.13 eV too high (12%). On SiC those of a C adatom over a second-layer C, which may not be the measured centre, were 2.01 eV too high (62%). Against 46 measured levels of main-group defects in bulk crystals, placed in the middle of such stacks' channels, HSE06 gave a value for 43, and was 0.13 eV off on average (7% of the gap). That missed our marks, but beat predicting no change between like cases. Against 24 measured levels of transition metals placed likewise, HSE06 was 0.18 eV off on average (13% of the gap). That passed our check. Against 9 measured levels in insulators, which are less surely assigned, HSE06 gave a value for 7, and was 0.54 eV off on average (8% of the insulator's calculated gap), mostly too low. That missed our marks, but beat predicting no change between like cases. Against 36 measured valence offsets at insulators, HSE06 was 0.73 eV off on average (36% of their size), mostly too low. That missed our marks, but beat predicting no change between like cases. HSE06's isotropic hyperfine couplings were a median of 22% from 9 measured ones. That missed our marks, but beat predicting no change between like cases. For SiO₂ on strained Si₀.₅Ge₀.₅(001), the HSE06 barrier for electrons from Si₀.₅Ge₀.₅ into amorphous SiO₂, as a mean over its interfaces, is 0.70 eV (23%) under one laboratory's measurement. On SiO₂ on strained Si₀.₅Ge₀.₅(001): The disorder of so small a cell leaves a built-in field of about 0.5 V/nm in the film, in HSE06, which shifts its levels with depth."], "members": [{"member": "Br", "note": "The stack was built round an H atom at this site, so a larger passivant may have less room than one that was there as the insulator grew.", "HSE06": 2.38, "HISS": 2.47, "r²SCAN": 2.57}, {"member": "Cl", "note": "The stack was built round an H atom at this site, so a larger passivant may have less room than one that was there as the insulator grew.", "HSE06": 3.29, "HISS": 3.36, "r²SCAN": 3.44}, {"member": "F", "note": "The stack was built round an H atom at this site, so a larger passivant may have less room than one that was there as the insulator grew.", "HSE06": 5.51, "HISS": 5.64, "r²SCAN": 5.66}, {"member": "H", "HSE06": 3.37, "HISS": 3.45, "r²SCAN": 3.39}, {"member": "NH₂", "note": "The stack was built round an H atom at this site, so a larger passivant may have less room than one that was there as the insulator grew.", "HSE06": 3.43, "HISS": 3.52, "r²SCAN": 3.48}, {"member": "O", "note": "At mid-gap HSE06 has the charge 0 when bare, and −1 with the passivant. The stack was built round an H atom at this site, so a larger passivant may have less room than one that was there as the insulator grew. In HSE06 the passivant isn't only a cap, as it also bonds to other atoms: in charge −1, Si128. Such a charge's energies aren't those of one bond.", "HSE06": 6.02, "HISS": 5.94, "r²SCAN": 6.36}, {"member": "OH", "note": "The stack was built round an H atom at this site, so a larger passivant may have less room than one that was there as the insulator grew.", "HSE06": 4.44, "HISS": 4.53, "r²SCAN": 4.55}, {"member": "S", "note": "At mid-gap HSE06 has the charge 0 when bare, and +1 with the passivant. The stack was built round an H atom at this site, so a larger passivant may have less room than one that was there as the insulator grew. In HSE06 the passivant isn't only a cap, as it also bonds to other atoms: in charge +1, Si8; in charge −1, Si128. Such a charge's energies aren't those of one bond. With the passivant: In HSE06's charge +1 every held start rebonded, so that the defect left the site at which it was made, or spread into the glass. A level to a charge that stayed includes that rearrangement, which needn't be undone when the carrier returns. With the passivant: In r²SCAN charge 0 lies 0.84 eV lower, by its relaxation alone, once the defect has moved to a site nearby, which isn't counted here.", "HSE06": 3.41, "HISS": 3.48, "r²SCAN": 3.48}, {"member": "SH", "note": "The stack was built round an H atom at this site, so a larger passivant may have less room than one that was there as the insulator grew.", "HSE06": 2.34, "HISS": 2.41, "r²SCAN": 2.47}], "agreement": {"margin": 0.05, "all methods": {"on_each_member's_sign": {"agree": 9, "disagree": 0}, "on_each_pair's_order": {"agree": 30, "disagree": 0, "too_close_to_tell": 6}}, "HISS against HSE06": {"on_each_member's_sign": {"agree": 9, "disagree": 0}, "on_each_pair's_order": {"agree": 33, "disagree": 0, "too_close_to_tell": 3}, "mean_difference": 0.0678, "mean_absolute_difference_as_percent_of_the_mean_size": 2.3, "mean_absolute_difference_in_changes_between_members_as_percent_of_their_mean_size": 3.6}, "r²SCAN against HSE06": {"on_each_member's_sign": {"agree": 9, "disagree": 0}, "on_each_pair's_order": {"agree": 30, "disagree": 0, "too_close_to_tell": 6}, "mean_difference": 0.134, "mean_absolute_difference_as_percent_of_the_mean_size": 3.5, "mean_absolute_difference_in_changes_between_members_as_percent_of_their_mean_size": 7.2}}}]}